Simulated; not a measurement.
{"formula": "SrCuScSe3", "space_group": "Pnma", "property": "Bader charges", "method": {"name": "r²SCAN, with Bader's analysis of the density", "program": "our DFT code", "known_error": "In our tests on over 100 crystals, our DFT code's and VASP's mean charges of an element differed by 0.01 e in the median, and by about 0.3 e at most, in perchlorates, where our DFT code's match a calculation with all the electrons."}, "notes": ["Sites are numbered by element in the order of the structure's list, and are given only where an element's atoms differ by 0.05 e or more.", "A Bader charge is not an oxidation state: in a salt it's usually smaller, and in an alloy it also counts how the atoms share the space.", "Our own script averages the atoms' charges, and gives any maximum of the density on a bond between two like atoms of a non-metal or metalloid to those atoms.", "The remaining notes are on the crystal's structure and ground state.", "r²SCAN puts Cu's and Ag's filled d levels too high, so such a compound's gap is typically 0.6 to 1.1 eV too narrow, and can close."], "caution": "The crystal's structure or ground state is in some doubt; see the notes after the results.", "values": {"mean_charges_e": {"Sr": 1.52, "Cu": 0.3, "Sc": 1.8, "Se": -1.21}, "charges_of_unlike_sites_e": {"Se1": -1.32, "Se2": -1.24, "Se3": -1.06}, "mean_basin_volumes_Å3": {"Sr": 19.2, "Cu": 13.6, "Sc": 10.8, "Se": 32.1}}, "structure": {"cell": {"a": 13.565, "b": 3.975, "c": 10.371}, "sites": [["Sr", "4c", 0.2269, 0.25, 0.0406], ["Cu", "4c", 0.4929, 0.25, 0.5863], ["Sc", "4c", 0.015, 0.25, 0.3314], ["Se", "4c", 0.1012, 0.25, 0.5673], ["Se", "4c", 0.3619, 0.25, 0.7504], ["Se", "4c", 0.3997, 0.25, 0.3777]], "relaxed_in": "r²SCAN", "starting_structure": "a calculated one from the Open Quantum Materials Database"}, "ground_state": {"method": "r²SCAN", "program": "our DFT code", "energy_above_hull_meV_per_atom": 6, "magnetic_order": "none"}, "notes_on_the_results": {"notes": ["The remaining notes are on the crystal's structure and ground state.", "The crystal lies 6 meV per atom above another structure of this formula, one from OQMD in space group Cmcm."]}, "run_times": {"this_property": ["Our DFT code, r²SCAN single point with Bader charges (24 atoms, 72 k-points): 36 s on 16 vCPUs (Intel Xeon)."]}}